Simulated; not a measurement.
{"formula": "CaAl2Si2", "space_group": "P-3m1", "property": "plasma frequency and Fermi velocity", "method": {"name": "r²SCAN", "program": "The DFT code and BoltzTraP2 26.3.1", "known_error": "In our tests on 28 metals, its plasma frequencies missed the measured ones by 13% in the median and were mostly too high, most of all in the magnets Fe and FeSn, at 1.7 and 2.6 times the measured."}, "notes": ["BoltzTraP2 interpolated the bands from 1680 irreducible k-points. The sums over the Fermi surface are at 300 K, without spin–orbit coupling. The plasma frequency is Drude's, unscreened. All electrons are taken to have one mean free path λ, which isn't calculated. Correlations that make electrons heavier are left out."], "caution": "Some of these results are doubtful; see the notes after them.", "values": {"plasma_frequency_eV": 1.35, "rms_fermi_velocity_1e5_m_per_s": 4.01, "resistivity_times_mean_free_path_1e-16_ohm_m2": 116, "lowest_plasma_frequency_eV": 0.9, "highest_plasma_frequency_eV": 1.52, "resistivity_times_mean_free_path_along_best_axis_1e-16_ohm_m2": 94.3, "resistivity_times_mean_free_path_along_worst_axis_1e-16_ohm_m2": 210}, "structure": {"cell": {"a": 4.139, "c": 7.102}, "sites": [["Ca", "1a", 0, 0, 0], ["Al", "2d", "1/3", "2/3", 0.3712], ["Si", "2d", "1/3", "2/3", 0.7346]], "relaxed_in": "r²SCAN", "starting_structure": "a measured one from the Crystallography Open Database"}, "ground_state": {"method": "r²SCAN", "program": "dft", "energy_above_hull_meV_per_atom": 0, "magnetic_order": "none"}, "notes_on_the_results": {"notes": ["The plasma frequency is 1.52 eV in the ab plane and 0.90 along c, with a root mean square of 1.35.", "The resistivity times λ is 94.3 × 10⁻¹⁶ Ω m² in the ab plane and 210 along c, with a harmonic mean of 116.", "In this method it has few carriers, whose number rests on a slight overlap of the bands, so these figures are only rough."]}, "run_times": {"this_property": ["r²SCAN single point with band energies, 5 runs (5 atoms, 450 k-points): from 4 s (bands at 94 k-points) to 12 s (bands at 320 k-points) on 4 vCPUs, summing to 38 s.", "r²SCAN single point with band energies, 2 runs (5 atoms, 450 k-points): 3 s (bands at 604 k-points) and 8 s (bands at 1,680 k-points) on 16 vCPUs (AMD EPYC).", "BoltzTraP2, band interpolation and Boltzmann transport, 4 runs (5 atoms, 4 bands): from 5 s (94 irreducible k-points) to 17 s (1,680 irreducible k-points) on 4 vCPUs (Intel Xeon), summing to 38 s.", "Together these used 8.0 vCPU-minutes."]}}